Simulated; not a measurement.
{"formula": "Na2MgTe2", "space_group": "Ibam", "property": "band gap", "method": {"name": "HSE06, without phonons or spin–orbit coupling, but for the values that name the coupling", "program": "dft", "known_error": "In our tests on 150 semiconductors to which it gave 1 to 4 eV, HSE06 missed the measured gap by 0.3 eV on average, and was up to about 1 eV too narrow in ionic ones."}, "notes": ["The change that spin–orbit coupling makes to the gap is from HSE06 made self-consistent with it.", "In our tests on 16 gaps under 4 eV, HSE06 with the coupling was 0.2 eV narrower than measured on average, and it can be 1 eV narrower in an ionic crystal."], "values": {"band_gap_eV": 2.96, "gap_type": "direct", "valence_top_at": "Γ", "conduction_bottom_at": "Γ", "least_direct_gap_eV": 2.96, "band_gap_with_spin_orbit_eV": 2.74, "least_direct_gap_with_spin_orbit_eV": 2.74}, "structure": {"cell": {"a": 7.452, "b": 12.379, "c": 6.63}, "sites": [["Na", "8j", 0.1456, 0.3646, 0], ["Mg", "4a", 0, 0, 0.25], ["Te", "8j", 0.227, 0.1186, 0]], "relaxed_in": "r²SCAN+rVV10", "starting_structure": "a calculated one, made by putting other elements into a structure from the Materials Project or the Crystallography Open Database and relaxing it with the learned potential PET-OMat"}, "ground_state": {"method": "r²SCAN+rVV10", "program": "dft", "energy_above_hull_meV_per_atom": 15, "band_gap_eV": 2.77, "band_gap_with_spin_orbit_eV": 2.58, "magnetic_order": "none"}, "run_times": {"this_property": ["HSE06 single point with band energies (10 atoms, 32 k-points, bands at 4 k-points): 20 s on 16 vCPUs (AMD EPYC).", "HSE06 single point (10 atoms, 16 k-points): 5 s on 16 vCPUs (AMD EPYC).", "HSE06+SOC single point (10 atoms, 16 k-points): 41 s on 16 vCPUs (Intel Xeon).", "Together these used 18 vCPU-minutes."]}}